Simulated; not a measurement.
{"formula": "K2LiGaF6", "space_group": "Fm-3m", "property": "point defect", "of": {"defect": "Si on Ga's site"}, "method": {"name": "HSE06 supercell at one k-point, with the atoms held where r²SCAN left them after a search in PBEsol, and corrected for its size", "program": "VASP 6.6.1, with our DFT code for the band gap and the permittivities, and pydefect 0.10.1 for the correction"}, "notes": ["Charges from +1 to −1 were calculated, in a supercell of 60 atoms whose images lie 9.7 Å apart. There, at one mean-value k-point, away from Γ, VASP relaxed ten defect structures with PBEsol, and then, with r²SCAN, the best at each charge that the defect held. A relaxation stops, often at its first step in the second functional, once it is predicted to gain under 4 meV more in the first or 8 meV in the second, and that gain is counted. One that runs out of steps may have up to 50 meV left. The size correction (after Kumagai and Oba) uses a static permittivity of 7.3.", "Only the nearest neighbours are listed, so longer bonds may be left out.", "The remaining notes are on the crystal's structure and ground state.", "The gap of a halide in r²SCAN is typically 25 to 35% too narrow, by our tests."], "caution": "Some of these results are doubtful; see the notes after them.", "structure": {"cell": {"a": 7.926}, "sites": [["K", "8c", 0.25, 0.25, 0.25], ["Li", "4a", 0, 0, 0], ["Ga", "4b", 0.5, 0.5, 0.5], ["F", "24e", 0.2604, 0, 0]], "relaxed_in": "r²SCAN", "starting_structure": "a calculated one from the Materials Project"}, "values": {"host_band_gap_eV": 9.03, "stable_charges": [1, 0], "further_charges_may_be_stable": true, "transition_levels": [{"charges": "+1/0", "above_valence_band_eV": 8.26, "below_conduction_band_eV": 0.76}]}, "ground_state": {"method": "r²SCAN", "program": "our DFT code", "energy_above_hull_meV_per_atom": 0, "magnetic_order": "none"}, "notes_on_the_results": {"notes": ["VASP then ran HSE06 on two of the defect's structures and on the perfect cell, with the atoms held. Those are the states that were stable in r²SCAN or might become so, and the hybrid hasn't tested any other charge. The valence-band top is the perfect cell's highest level, moved by r²SCAN's step from its k-point to the true top, and the gap of 9.0 eV is HSE06's by our DFT code.", "As the Fermi level rises through the gap, the defect's charge goes from +1 to 0. (+1/0) lies 8.26 eV above the valence-band top and 0.76 eV below the conduction-band bottom. No negative state was found to be stable in the gap (but no starting structure put a second electron into the first one's distortion).", "Counting from the valence-band top, the study from r²SCAN's energies, in the same gap, has (+1/0) at 6.95 eV. That study's energy at a charge of 0 isn't plain r²SCAN's, whose self-interaction tends to spread a carrier. The trapped electron's energy is taken from its orbital, as calculated in the same structure without that carrier. Not all of that study's levels are settled.", "At a charge of +1, it has 6 F at 1.71 Å, where Ga had 6 F at 1.90 Å. At a charge of 0, with one unpaired electron and 56% of the atoms' spin on one Ga, it has 6 F at 1.70 Å, where Ga had 6 F at 1.90 Å.", "With self-interaction taken out, the study in r²SCAN traps an electron 2.08 eV from the conduction-band bottom, at a charge of 0. Methods can differ by half an eV or more on such a carrier, even on one structure.", "HSE06 often makes so wide a gap too narrow, by a few tenths of an eV or, in the widest, by over 2 eV, so levels may lie further from one edge or both than is given, and one just inside the true gap may be missed."], "on_the_method": {"known_error": "Twenty donors' levels were 0.13 eV from measured ones on average, but the eight deeper than 0.1 eV were 0.3 off and the worst 1.2."}}, "run_times": {"this_property": ["Our DFT code, r²SCAN single point (10 atoms, 4×4×4 k-mesh): 4 s on 4 vCPUs (Intel Xeon 6975P-C).", "Our DFT code, HSE06 single point (10 atoms, 4×4×4 k-mesh): 14 s on 16 vCPUs (Intel Xeon).", "Our DFT code, r²SCAN single point with band energies (10 atoms, 5×5×5 k-mesh, bands at 4 k-points): 8 s on 4 vCPUs (Intel Xeon).", "Our DFT code, r²SCAN DFPT Γ-point phonons, permittivity and Born charges with their ground state (10 atoms, 4×4×4 k-mesh, further k-points of its own for the field's response): 56 s on 4 vCPUs (Intel Xeon).", "pydefect, finite-size charge corrections, 14 runs: 2 to 3 s each on 4 vCPUs, summing to 36 s.", "Its runs, timed or not, include those on the perfect crystal, and the semilocal search for the defect's structures."]}}